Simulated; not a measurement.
{"formula": "Ba2BiRuO6", "space_group": "P6_3/mmc", "property": "orbital make-up of the electronic states", "method": {"name": "r²SCAN, with Löwdin's projections of the states", "program": "our DFT code", "known_error": "In our tests on 61 crystals, our DFT code and VASP agreed within 0.05 eV on a centre and 1 point on a share nine times in ten, but another choice of orbitals often changes a share by 10 to 60% of itself, and typically moves a centre by 0.1 eV, or by 0.3 for an early metal's d and 0.7 for a metal's p."}, "notes": ["Our DFT code projects the states on free atoms' orbitals, made orthogonal by Löwdin's method, and our own script averages over energy, so counts and shares are approximate.", "A shell's centre is the mean energy of the middle 80% of its filled states, over all its element's atoms, and its marks are the means around their 10% and 90% points. Its count includes its share of the bonds, so a formally empty shell has one too.", "What a shell has below the lowest energy that is counted, as in the 2s bands of N, O and F, is left out, so its count can be short.", "Energies are from the valence-band top, and states are counted down to −12 eV, or −17 for Ba 5p and Bi 6s. A shell may have gaps between its marks, so its centre is a mean and needn't be a level. Weight in a distant band can pull a mark far out, and the centre too.", "The shares of the highest filled and the lowest empty state are means over any states that are degenerate with them. Those within 0.3 eV can differ, since a flatter band nearby can outweigh that state.", "The rest of the states lies in shells that aren't named, such as most elements' outer s, or in no orbital, as between the atoms. Most metals' empty p shells aren't projected on, so their neighbours' counts and shares take in part of that weight.", "The empty d shell of Ba is projected on for the shares, and not for the counts.", "The d shell of Ba is wide enough to take in part of the neighbours' states, so its weight in the filled states can be too high.", "These states are calculated without spin–orbit coupling, which would split Ba 5p and Bi 6p.", "The remaining notes are on the crystal's structure and ground state.", "A real form can lie above another if it is made at high pressure or temperature. DFT can also misrank two forms, as r²SCAN puts rutile above anatase, and hcp Co above bcc.", "The magnetic orders were compared without spin–orbit coupling, which is strong on Ru, and can change which is lowest.", "r²SCAN can choose the wrong magnetic order, or give one to a crystal that really has none."], "caution": "The crystal's structure or ground state is in some doubt; see the notes after the results.", "values": {"filled_shells": {"Ba 5p": {"electrons_per_atom": 5.9, "centre_eV": -13.08, "lower_mark_eV": -13.3, "upper_mark_eV": -12.8}, "Bi 6s": {"electrons_per_atom": 1.6, "centre_eV": -8.51, "lower_mark_eV": -11.6, "upper_mark_eV": -1.3}, "Bi 6p": {"electrons_per_atom": 1.3, "centre_eV": -5.2, "lower_mark_eV": -7.2, "upper_mark_eV": -2.0}, "Ru 4d": {"electrons_per_atom": 5.6, "centre_eV": -5.36, "lower_mark_eV": -7.0, "upper_mark_eV": -1.5}, "O 2p": {"electrons_per_atom": 5.0, "centre_eV": -3.78, "lower_mark_eV": -6.5, "upper_mark_eV": -2.0}}, "shares_within_0.3_eV_of_the_valence_band_top_percent": {"O 2p": 54, "Bi 6s": 23, "Bi 6p": 11, "Ru 4d": 3, "Ba 5d": 1, "the rest": 7}, "shares_within_0.3_eV_of_the_conduction_band_bottom_percent": {"Ru 4d": 62, "O 2p": 30, "Ba 5d": 4, "Bi 6p": 1, "the rest": 3}, "shares_of_the_highest_filled_state_percent": {"O 2p": 58, "Bi 6s": 26, "Bi 6p": 10, "Ba 5d": 1, "the rest": 5}, "shares_of_the_lowest_empty_state_percent": {"Ru 4d": 62, "O 2p": 26, "Ba 5d": 6, "Bi 6p": 1, "the rest": 4}}, "structure": {"cell": {"a": 6.074, "c": 20.141}, "sites": [["Ba", "2a", 0, 0, 0], ["Ba", "2c", "1/3", "2/3", 0.25], ["Ba", "4f", "1/3", "2/3", 0.643], ["Bi", "4f", "1/3", "2/3", 0.0613], ["Ru", "4e", 0, 0, 0.1859], ["O", "6g", 0.5, 0, 0], ["O", "6h", 0.8468, 0.6936, 0.25], ["O", "12k", 0.1506, 0.3012, 0.1354]], "relaxed_in": "r²SCAN", "starting_structure": "a calculated one from the Materials Project"}, "ground_state": {"method": "r²SCAN", "program": "our DFT code", "energy_above_hull_meV_per_atom": 26, "magnetic_order": "antiferromagnetic"}, "notes_on_the_results": {"notes": ["The highest energy at which Ba 5p holds most of the states is −12.76 eV, and the next band begins 0.70 eV above that.", "The remaining notes are on the crystal's structure and ground state.", "The crystal lies 26 meV per atom above another structure of this formula, one from our own calculations in space group R-3.", "The ground state's band edges weren't searched for again with spin–orbit coupling, so its gap with that may be too wide.", "Without a U, the gap in r²SCAN of a compound with moments on an open d shell can be several times too narrow."]}, "run_times": {"this_property": ["Our DFT code, r²SCAN single point with density of states, 2 runs (80 atoms, 45 k-points, 162-point k-mesh for the density of states, spin-polarised): 8.2 to 23 min each on 16 vCPUs.", "Of these, the runs added for the analysis of the shells (methods run: r²SCAN) used 2.2 vCPU-hours.", "Of these, the runs added for the analysis of the band edges (methods run: r²SCAN) used 6.1 vCPU-hours.", "A calculation may also rest on runs that weren't added for it."]}}